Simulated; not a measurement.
{"material": "amorphous La₁O₁.₀₉N₀.₂₇ on 4H-SiC", "family": "amorphous insulators on GaN and silicon carbide", "design": {"channel": "4H-SiC", "host": "La", "guest": null, "share": 0.5, "nitrogen": 0.2}, "what": "one periodic stack of partly crystallised La₁O₁.₀₉N₀.₂₇ and 4H-SiC(0001), with two interfaces", "formula": "La36C120H24N12O48Si120", "method": "Quenched from the melt with the learned potential PET-MAD, and partly relaxed in r²SCAN with the channel's inner planes held. The barriers use this stack's line-up, HSE06 edges for the channel, and dielectric-dependent PBE0 edges for the vibrating glass. The channel is two mirrored halves, whose backs are capped with hydrogen and face each other across a gap.", "check_against_measurements": {"summary": "Barriers for holes were compared with 18 photoemission values from three groups, mostly of simple oxides on GaN. A change of insulator within one group's values was 0.63 eV off, against 1.03 eV for predicting no change, but among the metal oxides alone it was hardly better than predicting no change. Barriers for electrons failed the same check (1.6 eV off, no better than no change), and oxynitrides, the interface's own dipole and the other properties are unchecked.", "properties": {"barrier for holes": {"bar": "missed, with an error in a change of 0.63 eV, where 0.5 was allowed and predicting no change gives 1.03", "least_change_taken_as_resolved": "0.65 eV"}}, "failed": {"barrier for electrons": "an error in a change of 1.63 eV, against a bar of 0.50 and 1.60 for predicting no change"}}, "known_limit": "Against 12 measured cases on GaN and SiC, ten of this method's conduction edges were within about 0.8 eV, as often high as low. MgO's was about 3 eV too low, and that of an oxide of Al and Ti 1.5 eV too high. So a change in the barrier for electrons between insulators was no better than predicting none.", "caveats": ["By our own rule, a cell is partly crystallised if its cations' strongest Bragg peak is over half a perfect crystal's. Glassy ones have 0.15 to 0.4 of it, and some lie between.", "The hybrid's gaps of these glasses can miss those of real films by about 2 eV either way. Silica's is 9.9 eV against a measured 8.9 (Afanas'ev and Stesmans, 2000), and MgO's barriers on GaN are 2.3 eV for holes and 0.1 for electrons, against a measured 1.2 and 2.8 (Supardan and colleagues, 2019)."], "quench_ps": 14.1, "partly_crystallised": true, "strongest_bragg_peak_of_the_cations": 0.579, "barriers_ev": {"electrons": -0.705, "holes": 0.775}, "r2scan_gap_at_one_k_point_ev": 0.855, "largest_force_left_ev_angstrom": 0.819, "structure_from_learned_potential": {"lattice_angstrom": [[9.228, 5.328, 0.0], [-9.228, 5.328, 0.0], [0.0, 0.0, 46.952]], "sites_fractional": [["Si", 0.9989, 0.499, 0.5834], ["Si", 0.1669, 0.8343, 0.5883], ["Si", 0.9977, 0.0024, 0.5845], ["Si", 0.1626, 0.3292, 0.584], ["Si", 0.332, 0.6652, 0.5848], ["Si", 0.3307, 0.1681, 0.5861], ["Si", 0.5002, 0.5003, 0.5854], ["Si", 0.6629, 0.8344, 0.5847], ["Si", 0.5012, 0.003, 0.5848], ["Si", 0.6731, 0.3367, 0.5833], ["Si", 0.8325, 0.6671, 0.5846], ["Si", 0.8316, 0.1646, 0.5691], ["C", 0.1658, 0.6669, 0.5716], ["C", 0.333, 0.0009, 0.5721], ["C", 0.1645, 0.166, 0.5703], ["C", 0.3314, 0.4975, 0.5713], ["C", 0.4978, 0.8343, 0.5709], ["C", 0.5025, 0.3343, 0.5715], ["C", 0.6654, 0.6683, 0.5711], ["C", 0.8305, 0.9967, 0.5692], ["C", 0.6652, 0.1672, 0.5689], ["C", 0.8354, 0.5027, 0.5698], ["C", 0.0004, 0.8352, 0.572], ["C", 0.9998, 0.3337, 0.5687], ["Si", 0.1667, 0.6678, 0.5309], ["Si", 0.3323, 0.9993, 0.5314], ["Si", 0.1671, 0.1664, 0.5304], ["Si", 0.3335, 0.4995, 0.5307], ["Si", 0.4987, 0.8328, 0.5306], ["Si", 0.5002, 0.3338, 0.5309], ["Si", 0.6659, 0.6665, 0.5307], ["Si", 0.8329, 0.9974, 0.5286], ["Si", 0.6643, 0.1666, 0.5284], ["Si", 0.8337, 0.5014, 0.53], ["Si", 0.0011, 0.8339, 0.5312], ["Si", 0.002, 0.3353, 0.5284], ["C", 0.1667, 0.5, 0.5167], ["C", 0.3333, 0.8333, 0.5167], ["C", 0.1667, 1.0, 0.5167], ["C", 0.3333, 0.3333, 0.5167], ["C", 0.5, 0.6667, 0.5167], ["C", 0.5, 0.1667, 0.5167], ["C", 0.6667, 0.5, 0.5167], ["C", 0.8333, 0.8333, 0.5167], ["C", 0.6667, 1.0, 0.5167], ["C", 0.8333, 0.3333, 0.5167], ["C", 0.0, 0.6667, 0.5167], ["C", 0.0, 0.1667, 0.5167], ["Si", 0.1667, 0.5, 0.4764], ["Si", 0.3333, 0.8333, 0.4764], ["Si", 0.1667, 1.0, 0.4764], ["Si", 0.3333, 0.3333, 0.4764], ["Si", 0.5, 0.6667, 0.4764], ["Si", 0.5, 0.1667, 0.4764], ["Si", 0.6667, 0.5, 0.4764], ["Si", 0.8333, 0.8333, 0.4764], ["Si", 0.6667, 1.0, 0.4764], ["Si", 0.8333, 0.3333, 0.4764], ["Si", 0.0, 0.6667, 0.4764], ["Si", 0.0, 0.1667, 0.4764], ["C", 0.1667, 0.6667, 0.463], ["C", 0.3333, 0.0, 0.463], ["C", 0.1667, 0.1667, 0.463], ["C", 0.3333, 0.5, 0.463], ["C", 0.5, 0.8333, 0.463], ["C", 0.5, 0.3333, 0.463], ["C", 0.6667, 0.6667, 0.463], ["C", 0.8333, 0.0, 0.463], ["C", 0.6667, 0.1667, 0.463], ["C", 0.8333, 0.5, 0.463], ["C", 0.0, 0.8333, 0.463], ["C", 0.0, 0.3333, 0.463], ["Si", 0.1667, 0.6667, 0.4228], ["Si", 0.3333, 0.0, 0.4228], ["Si", 0.1667, 0.1667, 0.4228], ["Si", 0.3333, 0.5, 0.4228], ["Si", 0.5, 0.8333, 0.4228], ["Si", 0.5, 0.3333, 0.4228], ["Si", 0.6667, 0.6667, 0.4228], ["Si", 0.8333, 0.0, 0.4228], ["Si", 0.6667, 0.1667, 0.4228], ["Si", 0.8333, 0.5, 0.4228], ["Si", 0.0, 0.8333, 0.4228], ["Si", 0.0, 0.3333, 0.4228], ["C", 1.0, 0.5, 0.4095], ["C", 0.1667, 0.8333, 0.4095], ["C", 0.0, 0.0, 0.4095], ["C", 0.1667, 0.3333, 0.4095], ["C", 0.3333, 0.6667, 0.4095], ["C", 0.3333, 0.1667, 0.4095], ["C", 0.5, 0.5, 0.4095], ["C", 0.6667, 0.8333, 0.4095], ["C", 0.5, 1.0, 0.4095], ["C", 0.6667, 0.3333, 0.4095], ["C", 0.8333, 0.6667, 0.4095], ["C", 0.8333, 0.1667, 0.4095], ["Si", 1.0, 0.5, 0.3692], ["Si", 0.1667, 0.8333, 0.3692], ["Si", 0.0, 0.0, 0.3692], ["Si", 0.1667, 0.3333, 0.3692], ["Si", 0.3333, 0.6667, 0.3692], ["Si", 0.3333, 0.1667, 0.3692], ["Si", 0.5, 0.5, 0.3692], ["Si", 0.6667, 0.8333, 0.3692], ["Si", 0.5, 1.0, 0.3692], ["Si", 0.6667, 0.3333, 0.3692], ["Si", 0.8333, 0.6667, 0.3692], ["Si", 0.8333, 0.1667, 0.3692], ["C", 0.1667, 0.6667, 0.3557], ["C", 0.3333, 0.0, 0.3557], ["C", 0.1667, 0.1667, 0.3557], ["C", 0.3333, 0.5, 0.3557], ["C", 0.5, 0.8333, 0.3557], ["C", 0.5, 0.3333, 0.3557], ["C", 0.6667, 0.6667, 0.3557], ["C", 0.8333, 0.0, 0.3557], ["C", 0.6667, 0.1667, 0.3557], ["C", 0.8333, 0.5, 0.3557], ["C", 0.0, 0.8333, 0.3557], ["C", 0.0, 0.3333, 0.3557], ["H", 0.1667, 0.6667, 0.3329], ["H", 0.3333, 0.0, 0.3329], ["H", 0.1667, 0.1667, 0.3329], ["H", 0.3333, 0.5, 0.3329], ["H", 0.5, 0.8333, 0.3329], ["H", 0.5, 0.3333, 0.3329], ["H", 0.6667, 0.6667, 0.3329], ["H", 0.8333, 0.0, 0.3329], ["H", 0.6667, 0.1667, 0.3329], ["H", 0.8333, 0.5, 0.3329], ["H", 0.0, 0.8333, 0.3329], ["H", 0.0, 0.3333, 0.3329], ["Si", 0.9984, 0.504, 0.9993], ["Si", 0.1656, 0.8312, 0.9987], ["Si", 0.992, 0.994, 0.9972], ["Si", 0.1741, 0.3314, 0.9976], ["Si", 0.3357, 0.6696, 0.9974], ["Si", 0.3394, 0.1666, 0.9963], ["Si", 0.5226, 0.4999, 0.0023], ["Si", 0.6627, 0.8289, 0.0005], ["Si", 0.5031, 0.0023, 0.9989], ["Si", 0.6687, 0.3549, 0.0035], ["Si", 0.8127, 0.6449, 0.0024], ["Si", 0.8366, 0.1764, 0.9986], ["C", 0.1694, 0.6671, 0.0124], ["C", 0.3335, 0.9992, 0.0118], ["C", 0.166, 0.1605, 0.0107], ["C", 0.3435, 0.502, 0.0099], ["C", 0.4995, 0.8346, 0.0129], ["C", 0.4932, 0.3263, 0.0159], ["C", 0.6677, 0.6718, 0.0167], ["C", 0.8304, 0.0025, 0.0117], ["C", 0.6682, 0.1762, 0.0114], ["C", 0.8386, 0.5006, 0.0172], ["C", 0.9916, 0.8251, 0.0105], ["C", 0.0073, 0.3374, 0.0119], ["Si", 0.1676, 0.667, 0.053], ["Si", 0.3333, 0.0001, 0.0527], ["Si", 0.1665, 0.1653, 0.0522], ["Si", 0.3353, 0.5005, 0.0526], ["Si", 0.4991, 0.8333, 0.0533], ["Si", 0.4978, 0.3313, 0.0549], ["Si", 0.6668, 0.6677, 0.0554], ["Si", 0.8333, 0.0009, 0.0528], ["Si", 0.6669, 0.1686, 0.0532], ["Si", 0.8347, 0.5002, 0.0557], ["Si", 0.9982, 0.8317, 0.0527], ["Si", 0.0016, 0.3339, 0.0528], ["C", 0.1667, 0.5, 0.0669], ["C", 0.3333, 0.8333, 0.0669], ["C", 0.1667, 1.0, 0.0669], ["C", 0.3333, 0.3333, 0.0669], ["C", 0.5, 0.6667, 0.0669], ["C", 0.5, 0.1667, 0.0669], ["C", 0.6667, 0.5, 0.0669], ["C", 0.8333, 0.8333, 0.0669], ["C", 0.6667, 1.0, 0.0669], ["C", 0.8333, 0.3333, 0.0669], ["C", 0.0, 0.6667, 0.0669], ["C", 0.0, 0.1667, 0.0669], ["Si", 0.1667, 0.5, 0.1073], ["Si", 0.3333, 0.8333, 0.1073], ["Si", 0.1667, 1.0, 0.1073], ["Si", 0.3333, 0.3333, 0.1073], ["Si", 0.5, 0.6667, 0.1073], ["Si", 0.5, 0.1667, 0.1073], ["Si", 0.6667, 0.5, 0.1073], ["Si", 0.8333, 0.8333, 0.1073], ["Si", 0.6667, 1.0, 0.1073], ["Si", 0.8333, 0.3333, 0.1073], ["Si", 0.0, 0.6667, 0.1073], ["Si", 0.0, 0.1667, 0.1073], ["C", 0.1667, 0.6667, 0.1207], ["C", 0.3333, 0.0, 0.1207], ["C", 0.1667, 0.1667, 0.1207], ["C", 0.3333, 0.5, 0.1207], ["C", 0.5, 0.8333, 0.1207], ["C", 0.5, 0.3333, 0.1207], ["C", 0.6667, 0.6667, 0.1207], ["C", 0.8333, 0.0, 0.1207], ["C", 0.6667, 0.1667, 0.1207], ["C", 0.8333, 0.5, 0.1207], ["C", 0.0, 0.8333, 0.1207], ["C", 0.0, 0.3333, 0.1207], ["Si", 0.1667, 0.6667, 0.1609], ["Si", 0.3333, 0.0, 0.1609], ["Si", 0.1667, 0.1667, 0.1609], ["Si", 0.3333, 0.5, 0.1609], ["Si", 0.5, 0.8333, 0.1609], ["Si", 0.5, 0.3333, 0.1609], ["Si", 0.6667, 0.6667, 0.1609], ["Si", 0.8333, 0.0, 0.1609], ["Si", 0.6667, 0.1667, 0.1609], ["Si", 0.8333, 0.5, 0.1609], ["Si", 0.0, 0.8333, 0.1609], ["Si", 0.0, 0.3333, 0.1609], ["C", 1.0, 0.5, 0.1742], ["C", 0.1667, 0.8333, 0.1742], ["C", 0.0, 0.0, 0.1742], ["C", 0.1667, 0.3333, 0.1742], ["C", 0.3333, 0.6667, 0.1742], ["C", 0.3333, 0.1667, 0.1742], ["C", 0.5, 0.5, 0.1742], ["C", 0.6667, 0.8333, 0.1742], ["C", 0.5, 1.0, 0.1742], ["C", 0.6667, 0.3333, 0.1742], ["C", 0.8333, 0.6667, 0.1742], ["C", 0.8333, 0.1667, 0.1742], ["Si", 1.0, 0.5, 0.2145], ["Si", 0.1667, 0.8333, 0.2145], ["Si", 0.0, 0.0, 0.2145], ["Si", 0.1667, 0.3333, 0.2145], ["Si", 0.3333, 0.6667, 0.2145], ["Si", 0.3333, 0.1667, 0.2145], ["Si", 0.5, 0.5, 0.2145], ["Si", 0.6667, 0.8333, 0.2145], ["Si", 0.5, 1.0, 0.2145], ["Si", 0.6667, 0.3333, 0.2145], ["Si", 0.8333, 0.6667, 0.2145], ["Si", 0.8333, 0.1667, 0.2145], ["C", 0.1667, 0.6667, 0.2279], ["C", 0.3333, 0.0, 0.2279], ["C", 0.1667, 0.1667, 0.2279], ["C", 0.3333, 0.5, 0.2279], ["C", 0.5, 0.8333, 0.2279], ["C", 0.5, 0.3333, 0.2279], ["C", 0.6667, 0.6667, 0.2279], ["C", 0.8333, 0.0, 0.2279], ["C", 0.6667, 0.1667, 0.2279], ["C", 0.8333, 0.5, 0.2279], ["C", 0.0, 0.8333, 0.2279], ["C", 0.0, 0.3333, 0.2279], ["H", 0.1667, 0.6667, 0.2507], ["H", 0.3333, 0.0, 0.2507], ["H", 0.1667, 0.1667, 0.2507], ["H", 0.3333, 0.5, 0.2507], ["H", 0.5, 0.8333, 0.2507], ["H", 0.5, 0.3333, 0.2507], ["H", 0.6667, 0.6667, 0.2507], ["H", 0.8333, 0.0, 0.2507], ["H", 0.6667, 0.1667, 0.2507], ["H", 0.8333, 0.5, 0.2507], ["H", 0.0, 0.8333, 0.2507], ["H", 0.0, 0.3333, 0.2507], ["N", 0.3564, 0.3233, 0.8056], ["O", 0.9134, 0.7863, 0.6776], ["La", 0.7916, 0.1835, 0.7751], ["O", 0.8353, 0.1894, 0.9636], ["O", 0.6217, 0.4559, 0.9025], ["La", 0.3934, 0.8507, 0.6533], ["N", 0.9751, 0.5294, 0.9026], ["N", 0.1273, 0.0553, 0.7344], ["O", 0.2166, 0.1646, 0.8763], ["La", 0.1491, 0.584, 0.7296], ["La", 0.7879, 0.4398, 0.8673], ["O", 0.8115, 0.205, 0.6731], ["La", 0.5536, 0.5302, 0.7831], ["N", 0.1644, 0.828, 0.6249], ["N", 0.9678, 0.5142, 0.9643], ["N", 0.3205, 0.1746, 0.6219], ["La", 0.8522, 0.2048, 0.6298], ["O", 0.539, 0.7368, 0.784], ["La", 0.2924, 0.4682, 0.653], ["O", 0.9596, 0.6391, 0.7406], ["N", 0.3756, 0.1861, 0.9597], ["O", 0.9756, 0.0141, 0.6185], ["N", 0.6682, 0.5019, 0.9757], ["O", 0.5221, 0.7525, 0.6788], ["La", 0.6797, 0.6995, 0.6526], ["O", 0.9144, 0.3352, 0.7353], ["O", 0.1393, 0.6, 0.7873], ["O", 0.5325, 0.244, 0.8485], ["La", 0.0396, 0.3888, 0.934], ["O", 0.5958, 0.0301, 0.805], ["O", 0.5309, 0.0266, 0.6191], ["O", 0.1902, 0.4104, 0.8449], ["La", 0.7659, 0.7573, 0.8712], ["O", 0.699, 0.3249, 0.6173], ["La", 0.3983, 0.3711, 0.8574], ["O", 0.9975, 0.6543, 0.8449], ["O", 0.3362, 0.6628, 0.6195], ["O", 0.1253, 0.8889, 0.9084], ["La", 0.4953, 0.2024, 0.799], ["La", 0.7569, 0.8907, 0.8072], ["N", 0.3121, 0.4956, 0.7459], ["La", 0.1811, 0.404, 0.7946], ["La", 0.9971, 0.6346, 0.6513], ["O", 0.1824, 0.6204, 0.6782], ["La", 0.742, 0.9891, 0.9339], ["O", 0.969, 0.9351, 0.8421], ["O", 0.3627, 0.0466, 0.6764], ["N", 0.3589, 0.8204, 0.7417], ["O", 0.149, 0.2554, 0.6816], ["La", 0.3402, 0.8697, 0.93], ["O", 0.8263, 0.6545, 0.6192], ["La", 0.5161, 0.2694, 0.6497], ["O", 0.5762, 0.0786, 0.9103], ["La", 0.599, 0.273, 0.9385], ["O", 0.6268, 0.7616, 0.9076], ["La", 0.1739, 0.9341, 0.859], ["La", 0.16, 0.1141, 0.9295], ["O", 0.2818, 0.516, 0.9057], ["O", 0.7255, 0.9367, 0.855], ["O", 0.6589, 0.6, 0.7363], ["O", 0.4856, 0.4373, 0.6782], ["La", 0.5356, 0.7556, 0.7288], ["O", 0.987, 0.4686, 0.6177], ["O", 0.187, 0.3308, 0.9626], ["La", 0.3365, 0.0171, 0.7253], ["O", 0.3377, 0.6755, 0.962], ["O", 0.3368, 0.846, 0.873], ["O", 0.6636, 0.6238, 0.8312], ["O", 0.768, 0.9822, 0.7394], ["O", 0.1653, 0.8332, 0.9637], ["La", 0.1361, 0.0267, 0.6528], ["O", 0.9072, 0.8267, 0.7808], ["La", 0.7306, 0.4211, 0.7317], ["La", 0.9471, 0.6373, 0.7963], ["O", 0.6491, 0.7944, 0.9663], ["O", 0.9596, 0.1398, 0.909], ["O", 0.5021, 0.5041, 0.6204], ["O", 0.5177, 0.0033, 0.9641], ["La", 0.3668, 0.8136, 0.7907], ["O", 0.1303, 0.3201, 0.6181], ["O", 0.2682, 0.9673, 0.8046], ["N", 0.9657, 0.1629, 0.7985], ["La", 0.1746, 0.5936, 0.8703], ["N", 0.4966, 0.2466, 0.7458], ["O", 0.8217, 0.2532, 0.8583], ["La", 0.9391, 0.1665, 0.7091], ["La", 0.9866, 0.167, 0.8584], ["La", 0.9069, 0.8189, 0.7286], ["O", 0.6707, 0.8517, 0.619], ["La", 0.5831, 0.0458, 0.8612], ["O", 0.9738, 0.9814, 0.9621], ["La", 0.9432, 0.6739, 0.9367], ["La", 0.4728, 0.577, 0.936], ["O", 0.7468, 0.4072, 0.7837], ["La", 0.3394, 0.3279, 0.7201], ["La", 0.1206, 0.0595, 0.7854]]}, "structure_after_r2scan": {"lattice_angstrom": [[9.228, 5.328, 0.0], [-9.228, 5.328, 0.0], [0.0, 0.0, 46.952]], "sites_fractional": [["Si", 0.0023, 0.5025, 0.5826], ["Si", 0.1686, 0.8333, 0.5879], ["Si", 0.9997, 0.0018, 0.5849], ["Si", 0.1657, 0.3299, 0.5832], ["Si", 0.3324, 0.6625, 0.5851], ["Si", 0.3332, 0.17, 0.5864], ["Si", 0.5049, 0.5012, 0.5847], ["Si", 0.6634, 0.8356, 0.5848], ["Si", 0.5005, 0.0029, 0.5845], ["Si", 0.6786, 0.3364, 0.5831], ["Si", 0.8353, 0.6676, 0.5843], ["Si", 0.8313, 0.1634, 0.5717], ["C", 0.1689, 0.6676, 0.5711], ["C", 0.3332, 0.0017, 0.5719], ["C", 0.1663, 0.1659, 0.5704], ["C", 0.3343, 0.4973, 0.571], ["C", 0.4976, 0.8334, 0.5711], ["C", 0.506, 0.3344, 0.5716], ["C", 0.6685, 0.67, 0.571], ["C", 0.8323, 0.9971, 0.5696], ["C", 0.6654, 0.1655, 0.5685], ["C", 0.8375, 0.5038, 0.5694], ["C", 0.0021, 0.8353, 0.5719], ["C", 0.9998, 0.3332, 0.569], ["Si", 0.1674, 0.6681, 0.5308], ["Si", 0.3322, 0.9994, 0.5314], ["Si", 0.1674, 0.166, 0.5305], ["Si", 0.3341, 0.4994, 0.5306], ["Si", 0.4984, 0.8324, 0.5308], ["Si", 0.501, 0.3336, 0.531], ["Si", 0.6664, 0.6669, 0.5307], ["Si", 0.833, 0.9977, 0.5289], ["Si", 0.6647, 0.1663, 0.5284], ["Si", 0.8339, 0.5015, 0.5299], ["Si", 0.0015, 0.8341, 0.5312], ["Si", 0.0012, 0.3344, 0.5285], ["C", 0.1667, 0.5, 0.5167], ["C", 0.3333, 0.8333, 0.5167], ["C", 0.1667, 1.0, 0.5167], ["C", 0.3333, 0.3333, 0.5167], ["C", 0.5, 0.6667, 0.5167], ["C", 0.5, 0.1667, 0.5167], ["C", 0.6667, 0.5, 0.5167], ["C", 0.8333, 0.8333, 0.5167], ["C", 0.6667, 1.0, 0.5167], ["C", 0.8333, 0.3333, 0.5167], ["C", 0.0, 0.6667, 0.5167], ["C", 0.0, 0.1667, 0.5167], ["Si", 0.1667, 0.5, 0.4764], ["Si", 0.3333, 0.8333, 0.4764], ["Si", 0.1667, 1.0, 0.4764], ["Si", 0.3333, 0.3333, 0.4764], ["Si", 0.5, 0.6667, 0.4764], ["Si", 0.5, 0.1667, 0.4764], ["Si", 0.6667, 0.5, 0.4764], ["Si", 0.8333, 0.8333, 0.4764], ["Si", 0.6667, 1.0, 0.4764], ["Si", 0.8333, 0.3333, 0.4764], ["Si", 0.0, 0.6667, 0.4764], ["Si", 0.0, 0.1667, 0.4764], ["C", 0.1667, 0.6667, 0.463], ["C", 0.3333, 0.0, 0.463], ["C", 0.1667, 0.1667, 0.463], ["C", 0.3333, 0.5, 0.463], ["C", 0.5, 0.8333, 0.463], ["C", 0.5, 0.3333, 0.463], ["C", 0.6667, 0.6667, 0.463], ["C", 0.8333, 0.0, 0.463], ["C", 0.6667, 0.1667, 0.463], ["C", 0.8333, 0.5, 0.463], ["C", 0.0, 0.8333, 0.463], ["C", 0.0, 0.3333, 0.463], ["Si", 0.1667, 0.6667, 0.4228], ["Si", 0.3333, 0.0, 0.4228], ["Si", 0.1667, 0.1667, 0.4228], ["Si", 0.3333, 0.5, 0.4228], ["Si", 0.5, 0.8333, 0.4228], ["Si", 0.5, 0.3333, 0.4228], ["Si", 0.6667, 0.6667, 0.4228], ["Si", 0.8333, 0.0, 0.4228], ["Si", 0.6667, 0.1667, 0.4228], ["Si", 0.8333, 0.5, 0.4228], ["Si", 0.0, 0.8333, 0.4228], ["Si", 0.0, 0.3333, 0.4228], ["C", 1.0, 0.5, 0.4095], ["C", 0.1667, 0.8333, 0.4095], ["C", 0.0, 0.0, 0.4095], ["C", 0.1667, 0.3333, 0.4095], ["C", 0.3333, 0.6667, 0.4095], ["C", 0.3333, 0.1667, 0.4095], ["C", 0.5, 0.5, 0.4095], ["C", 0.6667, 0.8333, 0.4095], ["C", 0.5, 1.0, 0.4095], ["C", 0.6667, 0.3333, 0.4095], ["C", 0.8333, 0.6667, 0.4095], ["C", 0.8333, 0.1667, 0.4095], ["Si", 1.0, 0.5, 0.3692], ["Si", 0.1667, 0.8333, 0.3692], ["Si", 0.0, 0.0, 0.3692], ["Si", 0.1667, 0.3333, 0.3692], ["Si", 0.3333, 0.6667, 0.3692], ["Si", 0.3333, 0.1667, 0.3692], ["Si", 0.5, 0.5, 0.3692], ["Si", 0.6667, 0.8333, 0.3692], ["Si", 0.5, 1.0, 0.3692], ["Si", 0.6667, 0.3333, 0.3692], ["Si", 0.8333, 0.6667, 0.3692], ["Si", 0.8333, 0.1667, 0.3692], ["C", 0.1667, 0.6667, 0.3557], ["C", 0.3333, 0.0, 0.3557], ["C", 0.1667, 0.1667, 0.3557], ["C", 0.3333, 0.5, 0.3557], ["C", 0.5, 0.8333, 0.3557], ["C", 0.5, 0.3333, 0.3557], ["C", 0.6667, 0.6667, 0.3557], ["C", 0.8333, 0.0, 0.3557], ["C", 0.6667, 0.1667, 0.3557], ["C", 0.8333, 0.5, 0.3557], ["C", 0.0, 0.8333, 0.3557], ["C", 0.0, 0.3333, 0.3557], ["H", 0.1667, 0.6667, 0.3329], ["H", 0.3333, 0.0, 0.3329], ["H", 0.1667, 0.1667, 0.3329], ["H", 0.3333, 0.5, 0.3329], ["H", 0.5, 0.8333, 0.3329], ["H", 0.5, 0.3333, 0.3329], ["H", 0.6667, 0.6667, 0.3329], ["H", 0.8333, 0.0, 0.3329], ["H", 0.6667, 0.1667, 0.3329], ["H", 0.8333, 0.5, 0.3329], ["H", 0.0, 0.8333, 0.3329], ["H", 0.0, 0.3333, 0.3329], ["Si", 0.9928, 0.5002, 0.9984], ["Si", 0.166, 0.8304, 0.9988], ["Si", 0.9929, 0.9936, 0.9971], ["Si", 0.1699, 0.3319, 0.9977], ["Si", 0.3308, 0.667, 0.9985], ["Si", 0.3393, 0.1692, 0.9969], ["Si", 0.5227, 0.4988, 0.0033], ["Si", 0.6614, 0.8262, 0.0007], ["Si", 0.4994, 0.9994, 0.9995], ["Si", 0.6675, 0.3562, 0.0048], ["Si", 0.8117, 0.6448, 0.0026], ["Si", 0.8331, 0.1733, 0.9984], ["C", 0.165, 0.6641, 0.0127], ["C", 0.3323, 0.9994, 0.0121], ["C", 0.165, 0.1621, 0.0107], ["C", 0.3413, 0.5004, 0.0102], ["C", 0.4975, 0.8324, 0.0131], ["C", 0.4919, 0.3257, 0.0169], ["C", 0.6671, 0.6718, 0.0171], ["C", 0.8296, 0.0009, 0.0114], ["C", 0.6658, 0.1751, 0.0114], ["C", 0.8388, 0.5013, 0.0175], ["C", 0.9923, 0.8254, 0.0106], ["C", 0.0029, 0.335, 0.0117], ["Si", 0.1663, 0.666, 0.0529], ["Si", 0.3329, 1.0, 0.0527], ["Si", 0.1662, 0.1653, 0.0522], ["Si", 0.3355, 0.5002, 0.0527], ["Si", 0.4988, 0.8329, 0.0533], ["Si", 0.4973, 0.3309, 0.0555], ["Si", 0.6669, 0.668, 0.0556], ["Si", 0.8331, 0.0006, 0.0527], ["Si", 0.6664, 0.169, 0.0532], ["Si", 0.8351, 0.5005, 0.0558], ["Si", 0.9978, 0.8311, 0.0526], ["Si", 0.0009, 0.3336, 0.0526], ["C", 0.1667, 0.5, 0.0669], ["C", 0.3333, 0.8333, 0.0669], ["C", 0.1667, 1.0, 0.0669], ["C", 0.3333, 0.3333, 0.0669], ["C", 0.5, 0.6667, 0.0669], ["C", 0.5, 0.1667, 0.0669], ["C", 0.6667, 0.5, 0.0669], ["C", 0.8333, 0.8333, 0.0669], ["C", 0.6667, 1.0, 0.0669], ["C", 0.8333, 0.3333, 0.0669], ["C", 0.0, 0.6667, 0.0669], ["C", 0.0, 0.1667, 0.0669], ["Si", 0.1667, 0.5, 0.1073], ["Si", 0.3333, 0.8333, 0.1073], ["Si", 0.1667, 1.0, 0.1073], ["Si", 0.3333, 0.3333, 0.1073], ["Si", 0.5, 0.6667, 0.1073], ["Si", 0.5, 0.1667, 0.1073], ["Si", 0.6667, 0.5, 0.1073], ["Si", 0.8333, 0.8333, 0.1073], ["Si", 0.6667, 1.0, 0.1073], ["Si", 0.8333, 0.3333, 0.1073], ["Si", 0.0, 0.6667, 0.1073], ["Si", 0.0, 0.1667, 0.1073], ["C", 0.1667, 0.6667, 0.1207], ["C", 0.3333, 0.0, 0.1207], ["C", 0.1667, 0.1667, 0.1207], ["C", 0.3333, 0.5, 0.1207], ["C", 0.5, 0.8333, 0.1207], ["C", 0.5, 0.3333, 0.1207], ["C", 0.6667, 0.6667, 0.1207], ["C", 0.8333, 0.0, 0.1207], ["C", 0.6667, 0.1667, 0.1207], ["C", 0.8333, 0.5, 0.1207], ["C", 0.0, 0.8333, 0.1207], ["C", 0.0, 0.3333, 0.1207], ["Si", 0.1667, 0.6667, 0.1609], ["Si", 0.3333, 0.0, 0.1609], ["Si", 0.1667, 0.1667, 0.1609], ["Si", 0.3333, 0.5, 0.1609], ["Si", 0.5, 0.8333, 0.1609], ["Si", 0.5, 0.3333, 0.1609], ["Si", 0.6667, 0.6667, 0.1609], ["Si", 0.8333, 0.0, 0.1609], ["Si", 0.6667, 0.1667, 0.1609], ["Si", 0.8333, 0.5, 0.1609], ["Si", 0.0, 0.8333, 0.1609], ["Si", 0.0, 0.3333, 0.1609], ["C", 1.0, 0.5, 0.1742], ["C", 0.1667, 0.8333, 0.1742], ["C", 0.0, 0.0, 0.1742], ["C", 0.1667, 0.3333, 0.1742], ["C", 0.3333, 0.6667, 0.1742], ["C", 0.3333, 0.1667, 0.1742], ["C", 0.5, 0.5, 0.1742], ["C", 0.6667, 0.8333, 0.1742], ["C", 0.5, 1.0, 0.1742], ["C", 0.6667, 0.3333, 0.1742], ["C", 0.8333, 0.6667, 0.1742], ["C", 0.8333, 0.1667, 0.1742], ["Si", 1.0, 0.5, 0.2145], ["Si", 0.1667, 0.8333, 0.2145], ["Si", 0.0, 0.0, 0.2145], ["Si", 0.1667, 0.3333, 0.2145], ["Si", 0.3333, 0.6667, 0.2145], ["Si", 0.3333, 0.1667, 0.2145], ["Si", 0.5, 0.5, 0.2145], ["Si", 0.6667, 0.8333, 0.2145], ["Si", 0.5, 1.0, 0.2145], ["Si", 0.6667, 0.3333, 0.2145], ["Si", 0.8333, 0.6667, 0.2145], ["Si", 0.8333, 0.1667, 0.2145], ["C", 0.1667, 0.6667, 0.2279], ["C", 0.3333, 0.0, 0.2279], ["C", 0.1667, 0.1667, 0.2279], ["C", 0.3333, 0.5, 0.2279], ["C", 0.5, 0.8333, 0.2279], ["C", 0.5, 0.3333, 0.2279], ["C", 0.6667, 0.6667, 0.2279], ["C", 0.8333, 0.0, 0.2279], ["C", 0.6667, 0.1667, 0.2279], ["C", 0.8333, 0.5, 0.2279], ["C", 0.0, 0.8333, 0.2279], ["C", 0.0, 0.3333, 0.2279], ["H", 0.1667, 0.6667, 0.2507], ["H", 0.3333, 0.0, 0.2507], ["H", 0.1667, 0.1667, 0.2507], ["H", 0.3333, 0.5, 0.2507], ["H", 0.5, 0.8333, 0.2507], ["H", 0.5, 0.3333, 0.2507], ["H", 0.6667, 0.6667, 0.2507], ["H", 0.8333, 0.0, 0.2507], ["H", 0.6667, 0.1667, 0.2507], ["H", 0.8333, 0.5, 0.2507], ["H", 0.0, 0.8333, 0.2507], ["H", 0.0, 0.3333, 0.2507], ["N", 0.3597, 0.3149, 0.8], ["O", 0.9186, 0.7921, 0.678], ["La", 0.7347, 0.0933, 0.7637], ["O", 0.8233, 0.182, 0.9632], ["O", 0.7242, 0.5542, 0.9044], ["La", 0.3944, 0.8431, 0.6519], ["N", 0.0641, 0.5925, 0.9034], ["N", 0.1743, 0.0577, 0.7375], ["O", 0.1742, 0.1195, 0.8683], ["La", 0.1623, 0.6083, 0.7294], ["La", 0.8355, 0.4807, 0.8679], ["O", 0.9227, 0.338, 0.6754], ["La", 0.5625, 0.5498, 0.7904], ["N", 0.1685, 0.8268, 0.6244], ["N", 0.953, 0.4989, 0.9633], ["N", 0.3273, 0.185, 0.6223], ["La", 0.8978, 0.2459, 0.634], ["O", 0.5891, 0.7797, 0.7814], ["La", 0.3214, 0.4502, 0.6516], ["O", 0.9682, 0.6496, 0.7422], ["N", 0.3818, 0.2, 0.9609], ["O", 0.9824, 0.0117, 0.6192], ["N", 0.6646, 0.4985, 0.9779], ["O", 0.4993, 0.7115, 0.6777], ["La", 0.6951, 0.7093, 0.651], ["O", 0.8993, 0.3191, 0.7473], ["O", 0.1642, 0.6003, 0.7828], ["O", 0.5748, 0.2863, 0.85], ["La", 0.0283, 0.3814, 0.9309], ["O", 0.5915, 0.0393, 0.8093], ["O", 0.5225, 0.0285, 0.6188], ["O", 0.1703, 0.3882, 0.841], ["La", 0.6759, 0.7175, 0.8775], ["O", 0.7144, 0.325, 0.6167], ["La", 0.366, 0.341, 0.8526], ["O", 0.0451, 0.6101, 0.8412], ["O", 0.3337, 0.6511, 0.6197], ["O", 0.146, 0.9063, 0.9109], ["La", 0.5417, 0.2284, 0.7998], ["La", 0.7865, 0.8912, 0.8138], ["N", 0.2137, 0.4114, 0.7353], ["La", 0.1328, 0.3729, 0.7891], ["La", 0.9997, 0.6337, 0.6526], ["O", 0.1918, 0.709, 0.6839], ["La", 0.7304, 0.9788, 0.9343], ["O", 0.8808, 0.7702, 0.8483], ["O", 0.3896, 0.0527, 0.6759], ["N", 0.3935, 0.817, 0.7435], ["O", 0.1683, 0.2335, 0.6801], ["La", 0.3362, 0.8523, 0.9278], ["O", 0.8319, 0.6562, 0.619], ["La", 0.527, 0.2596, 0.6483], ["O", 0.5612, 0.0739, 0.9125], ["La", 0.6061, 0.2508, 0.9434], ["O", 0.5246, 0.7538, 0.9116], ["La", 0.1361, 0.8773, 0.8617], ["La", 0.1627, 0.1182, 0.9289], ["O", 0.2717, 0.4341, 0.9038], ["O", 0.7404, 0.9587, 0.8617], ["O", 0.5839, 0.5335, 0.7414], ["O", 0.5012, 0.4255, 0.6785], ["La", 0.557, 0.7446, 0.7259], ["O", 0.9994, 0.4808, 0.617], ["O", 0.1818, 0.3394, 0.9626], ["La", 0.3682, 0.0054, 0.724], ["O", 0.3266, 0.6653, 0.9632], ["O", 0.3485, 0.8566, 0.8709], ["O", 0.512, 0.5956, 0.8426], ["O", 0.7902, 0.97, 0.7263], ["O", 0.1694, 0.8294, 0.9642], ["La", 0.1442, 0.0191, 0.6527], ["O", 0.92, 0.8361, 0.7812], ["La", 0.7452, 0.4254, 0.7368], ["La", 0.9855, 0.664, 0.7958], ["O", 0.6488, 0.789, 0.9665], ["O", 0.9581, 0.1264, 0.912], ["O", 0.514, 0.5065, 0.6197], ["O", 0.5146, 0.0015, 0.9647], ["La", 0.3851, 0.8131, 0.7932], ["O", 0.138, 0.3238, 0.6176], ["O", 0.2194, 0.9063, 0.8081], ["N", 0.9477, 0.1252, 0.8011], ["La", 0.2342, 0.5968, 0.8685], ["N", 0.5683, 0.1895, 0.7492], ["O", 0.8384, 0.2746, 0.8787], ["La", 1.0, 0.2271, 0.7115], ["La", 0.977, 0.1729, 0.8626], ["La", 0.9468, 0.8532, 0.7278], ["O", 0.6684, 0.8524, 0.6192], ["La", 0.5885, 0.0648, 0.8635], ["O", 0.9801, 0.9818, 0.9621], ["La", 0.9515, 0.681, 0.9359], ["La", 0.4359, 0.5513, 0.9409], ["O", 0.737, 0.4651, 0.789], ["La", 0.3595, 0.3232, 0.7216], ["La", 0.1504, 0.0644, 0.7875]]}, "definitions": "The barrier for holes is the channel's valence edge less the insulator's, and that for electrons is the insulator's conduction edge less the channel's. By our own rule, the glass's valence edge passes over one filled level for every 20 anions, which in oxides usually puts it 0.2 to 0.7 eV under the highest, and with nitrogen can put it further. Its conduction edge passes over up to as many empty levels that are spread over fewer than ten atoms.", "run_times": ["r²SCAN and HSE06 on the channel's crystal (8 atoms): 8 s on 16 vCPUs (Intel Xeon).", "melt, quench and vibrations of the glass with PET-MAD, 6 runs (92 atoms): 1,346 to 2,414 s each on 4 vCPUs (AMD EPYC).", "r²SCAN relaxation of the glass in the DFT code, 6 runs (92 atoms): 142 to 926 s each on 16 vCPUs (AMD EPYC, Intel Xeon).", "levels of the glass in the DFT code, once with HSE06 and twice with dielectric-dependent PBE0, 6 runs (92 atoms): 283 to 610 s each on 16 vCPUs (AMD EPYC, Intel Xeon).", "melt and quench of the insulator on the channel with PET-MAD, 10 runs (264 atoms): 1,027 to 1,614 s each on 16 vCPUs (AMD EPYC).", "r²SCAN relaxation of the stack in the DFT code, 10 runs (360 atoms): 288 to 1,242 s each on 16 vCPUs (AMD EPYC, Intel Xeon)."]}